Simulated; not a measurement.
{"formula": "C22H28N2NiO10", "space_group": "P-1", "property": "band gap", "method": {"name": "HSE06, without phonons or spin–orbit coupling", "program": "dft", "known_error": "In our tests on 44 magnetic insulators of 3d metals, HSE06 missed the measured gap, mostly an edge of absorption, by 0.7 eV on average, and was usually too wide."}, "notes": ["The least direct gap is taken within one spin.", "Excitations within a partly filled d shell can absorb light far below this gap.", "Coordinates of k are in the reciprocal axes of the conventional cell.", "The remaining notes are on the crystal's structure and ground state.", "r²SCAN+rVV10 can choose the wrong magnetic order, or give one to a crystal that really has none."], "caution": "The crystal's structure or ground state is in some doubt; see the notes after the results.", "structure": {"cell": {"a": 7.044, "b": 8.67, "c": 10.092, "alpha": 79.69, "beta": 74.41, "gamma": 69.59}, "sites": [["N", "2i", 0.0938, 0.2189, 0.937], ["H", "2i", 0.0329, 0.9012, 0.3832], ["H", "2i", 0.1396, 0.7072, 0.6895], ["H", "2i", 0.1351, 0.2777, 0.427], ["H", "2i", 0.2008, 0.7298, 0.1948], ["H", "2i", 0.1776, -0.0056, 0.5276], ["H", "2i", 0.1862, 0.9457, 0.7539], ["H", "2i", 0.3056, 0.4961, 0.3663], ["H", "2i", 0.3607, 0.5605, 0.8541], ["H", "2i", 0.364, 0.9286, 0.3124], ["H", "2i", 0.3614, 0.898, 0.8372], ["H", "2i", 0.3697, 0.2089, 0.6], ["H", "2i", 0.4625, 0.3157, 0.0267], ["H", "2i", 0.4609, 0.7639, 0.5614], ["H", "2i", 0.5175, 0.6297, 0.4316], ["Ni", "1a", 0, 0, 0], ["C", "2i", 0.0343, 0.351, 0.8439], ["C", "2i", 0.0663, 0.6114, 0.7124], ["C", "2i", 0.0877, 0.3797, 0.3507], ["C", "2i", 0.1266, 0.6349, 0.2206], ["C", "2i", 0.1311, 0.4775, 0.8105], ["C", "2i", 0.1843, 0.5036, 0.316], ["C", "2i", 0.2413, 0.2122, 0.9986], ["C", "2i", 0.2887, 0.4638, 0.8773], ["C", "2i", 0.2927, 0.0671, 0.1036], ["C", "2i", 0.3437, 0.3312, 0.9718], ["C", "2i", 0.4905, 0.757, 0.4501], ["O", "2i", 0.116, 0.0549, 0.6106], ["O", "2i", 0.204, 0.9601, 0.1159], ["O", "2i", 0.2289, 0.8826, 0.8392], ["O", "2i", 0.3147, 0.8668, 0.4001], ["O", "2i", 0.4174, 0.0577, 0.1756]], "relaxed_in": "r²SCAN+rVV10", "starting_structure": "a measured one from the Crystallography Open Database"}, "values": {"band_gap_eV": 3.43, "gap_type": "between opposite spins", "valence_top_at": "zone-boundary point k = (0, 0.5, 0.5)", "conduction_bottom_at": "zone-boundary point k = (0, 0.5, 0)", "least_direct_gap_eV": 3.56, "least_direct_gap_at": "zone-boundary point k = (0, 0.5, 0.5)"}, "ground_state": {"method": "r²SCAN+rVV10", "program": "dft", "energy_above_hull_meV_per_atom": 139, "band_gap_eV": 2.12, "magnetic_order": "ferromagnetic", "kind_of_order_is_decided_in_this_method": false}, "notes_on_the_results": {"notes": ["The valence top is in the minority spin, and the conduction bottom in the other.", "The remaining notes are on the crystal's structure and ground state.", "Its volume ends 10% smaller and its cell's c ends 6% shorter than in the measured structure from which it began. The calculation leaves out thermal and zero-point expansion.", "The magnetic order is undecided, since the lowest states are too close to rank with confidence. The spins lie 7.0 Å or more apart and hardly couple, so they would be paramagnetic at all but the lowest temperatures.", "The gap depends on the order: in r²SCAN+rVV10 and on the same k-points, another state, with opposed spins and no net moment, has a gap that is 0.06 eV wider."]}, "run_times": {"this_property": ["HSE06 single point with band energies (63 atoms, 12 k-points, bands at 6 k-points, spin-polarised): 74 s on 16 vCPUs (AMD EPYC)."]}}